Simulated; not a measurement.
{"formula": "SrNiAgGe", "space_group": "P4/nmm", "property": "Bader charges", "method": {"name": "r²SCAN, with Bader's analysis of the density", "program": "our DFT code", "known_error": "In our tests on over 100 crystals, our DFT code's and VASP's mean charges of an element differed by 0.01 e in the median, and by about 0.3 e at most, in perchlorates, where our DFT code's match a calculation with all the electrons."}, "notes": ["A Bader charge is not an oxidation state: in a salt it's usually smaller, and in an alloy it also counts how the atoms share the space.", "Our own script averages the atoms' charges, and gives any maximum of the density on a bond between two like atoms of a non-metal or metalloid to those atoms.", "Electrons between the atoms, as in an electride, count as an atom's unless the density has a maximum there."], "values": {"mean_charges_e": {"Sr": 1.36, "Ni": -0.28, "Ag": -0.46, "Ge": -0.62}, "mean_basin_volumes_Å3": {"Sr": 20.2, "Ni": 14.4, "Ag": 28.2, "Ge": 24.7}}, "structure": {"origin_choice": 2, "cell": {"a": 4.001, "c": 10.931}, "sites": [["Sr", "2c", 0.25, 0.25, 0.2502], ["Ni", "2a", 0.75, 0.25, 0], ["Ag", "2b", 0.75, 0.25, 0.5], ["Ge", "2c", 0.25, 0.25, 0.8904]], "relaxed_in": "r²SCAN", "starting_structure": "a calculated one from the Alexandria database"}, "ground_state": {"method": "r²SCAN", "program": "our DFT code", "energy_above_hull_meV_per_atom": 89, "magnetic_order": "none"}, "run_times": {"this_property": ["Our DFT code, r²SCAN single point with Bader charges (8 atoms, 486 k-points): 32 s on 4 vCPUs (Intel Xeon)."]}}